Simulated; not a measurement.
{"formula": "Tl4ScBr7", "space_group": "C2/m", "property": "effective masses", "method": {"name": "r²SCAN+rVV10 without spin–orbit coupling or phonons, as the bare bands' conductivity masses, averaged over each edge's carriers at 300 K", "program": "The DFT code and BoltzTraP2 26.3.1"}, "notes": ["A carrier's mass is the harmonic mean over directions.", "The distance to the next band is the least at one k-point, among the states within 0.1 eV of the edge.", "Spin–orbit coupling on its heavy atoms can change the masses markedly.", "Values are capped at 50 mₑ. A heavier mass is only rough, and the interpolation's noise can make it far too light.", "Coordinates of k are in the reciprocal axes of the conventional cell.", "The remaining notes are on the crystal's structure and ground state.", "The gap of a halide in r²SCAN+rVV10 is typically 25 to 35% too narrow, by our tests."], "caution": "Some of these results are doubtful; see the notes after them.", "values": {"electron_mass_mₑ": 3.1, "electron_masses_by_direction_mₑ": {"along b": 1.2, "along c": 9.9, "normal to the bc plane": "over 50"}, "electron_density_of_states_mass_mₑ": 5.4, "effective_density_of_conduction_states_at_300_K_per_cm3": 3.2e+20, "conduction_bottom_at": "zone-boundary point k = (1, 0, 0)", "distance_to_the_next_conduction_band_eV": 0.02, "hole_mass_mₑ": 1.3, "hole_masses_by_direction_mₑ": {"along b": 0.87, "at 24° from the normal to the ab plane": 1.2, "at 6° from [10−1]": 2.5}, "hole_density_of_states_mass_mₑ": 2.0, "effective_density_of_valence_states_at_300_K_per_cm3": 6.9e+19, "valence_top_at": "near k = (0, 0.44, 0)", "distance_to_the_next_valence_band_eV": 0.18}, "structure": {"cell": {"a": 20.712, "b": 5.284, "c": 7.511, "beta": 105.37}, "sites": [["Tl", "4i", 0.3142, 0, 0.7646], ["Tl", "4i", 0.4216, 0, 0.361], ["Sc", "2a", 0, 0, 0], ["Br", "2b", 0, 0.5, 0], ["Br", "4i", 0.0715, 0, 0.346], ["Br", "4i", 0.1133, 0, 0.9023], ["Br", "4i", 0.2754, 0, 0.3218]], "relaxed_in": "r²SCAN+rVV10", "starting_structure": "a calculated one from the Alexandria database"}, "ground_state": {"method": "r²SCAN+rVV10", "program": "dft", "energy_above_hull_meV_per_atom": 50, "magnetic_order": "none"}, "notes_on_the_results": {"notes": ["Electrons, whose edge lies at the zone-boundary point k = (1, 0, 0): 1.17 mₑ along b, 9.87 along c and 320 normal to the bc plane, with a harmonic mean of 3.12. Their density-of-states mass, with all bands and valleys, is 5.43 mₑ. At the edge's own wavevector, the next band lies 0.08 eV higher. Among the states within 0.1 eV of the edge, that vertical distance falls to about 0.02 eV.", "HSE06 puts the conduction bottom at Γ, so the electrons' masses may differ from these.", "The remaining notes are on the crystal's structure and ground state.", "The crystal's strongest bonds, judged by their lengths, formed layers before its relaxation, and now form a three-dimensional network."], "on_the_method": {"known_error": "We have no test on bands as narrow as its electrons', whose masses depend strongly on the functional, and whose real carriers often hop as small polarons, while in our tests the holes' masses of nine semiconductors were 13% off HSE06's."}}, "run_times": {"this_property": ["r²SCAN+rVV10 single point with band energies, 5 runs (12 atoms, 30 k-points): from 9 s (bands at 41 k-points) to 17 s (bands at 320 k-points) on 16 vCPUs, summing to 66 s.", "r²SCAN+rVV10 single point with band energies (12 atoms, 30 k-points, bands at 1 k-point): 8 s on 4 vCPUs (Intel Xeon).", "BoltzTraP2, band interpolation and Boltzmann transport (12 atoms, 5 bands, 535 irreducible k-points): 4 s on 4 vCPUs (Intel Xeon).", "Together these used 18 vCPU-minutes."]}}